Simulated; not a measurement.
{"formula": "Mg11Cu4In9", "space_group": "Cmmm", "property": "Bader charges", "method": {"name": "r²SCAN, with Bader's analysis of the density", "program": "our DFT code", "known_error": "In our tests on over 100 crystals, our DFT code's and VASP's mean charges of an element differed by 0.01 e in the median, and by about 0.3 e at most, in perchlorates, where our DFT code's match a calculation with all the electrons."}, "notes": ["Sites are numbered by element in the order of the structure's list, and are given only where an element's atoms differ by 0.05 e or more.", "A Bader charge is not an oxidation state: in a salt it's usually smaller, and in an alloy it also counts how the atoms share the space.", "Our own script averages the atoms' charges, and gives any maximum of the density on a bond between two like atoms of a non-metal or metalloid to those atoms.", "Electrons between the atoms, as in an electride, count as an atom's unless the density has a maximum there."], "structure": {"cell": {"a": 13.485, "b": 20.123, "c": 3.604}, "sites": [["Mg", "2a", 0, 0, 0], ["Mg", "4g", 0.3132, 0, 0], ["Mg", "4i", 0, 0.158, 0], ["Mg", "4i", 0, 0.3745, 0], ["Mg", "8p", 0.2458, 0.1705, 0], ["Cu", "8q", 0.1488, 0.4001, 0.5], ["In", "2c", 0.5, 0, 0.5], ["In", "8q", 0.1102, 0.262, 0.5], ["In", "8q", 0.1469, 0.0746, 0.5]], "relaxed_in": "r²SCAN", "starting_structure": "a calculated one from the Alexandria database"}, "values": {"mean_charges_e": {"Mg": 1.51, "Cu": -1.48, "In": -1.19}, "charges_of_unlike_sites_e": {"Mg1": 1.49, "Mg2": 1.54, "Mg3": 1.47, "Mg4": 1.53, "Mg5": 1.52, "In1": -0.81, "In2": -1.2, "In3": -1.28}, "mean_basin_volumes_Å3": {"Mg": 7.1, "Cu": 25.5, "In": 34.3}}, "ground_state": {"method": "r²SCAN", "program": "our DFT code", "energy_above_hull_meV_per_atom": 25, "magnetic_order": "none"}, "run_times": {"this_property": ["Our DFT code, r²SCAN single point with Bader charges (24 atoms, 176 k-points): 36 s on 16 vCPUs (AMD EPYC)."]}}